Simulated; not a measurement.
{"formula": "AlCrO2Cl2", "space_group": "Pmm2", "property": "band gap", "method": {"name": "HSE06, without phonons or spin–orbit coupling", "program": "dft", "known_error": "In our tests on 44 magnetic insulators of 3d metals, HSE06 missed the measured gap, mostly an edge of absorption, by 0.7 eV on average, and was usually too wide."}, "notes": ["Whether the gap is direct is judged in the zone of the magnetic cell, which is 4 times as large as the crystal's primitive cell and folds its bands.", "Excitations within a partly filled d shell can absorb light far below this gap.", "The remaining notes are on the crystal's structure and ground state.", "r²SCAN+U+rVV10 can choose the wrong magnetic order, or give one to a crystal that really has none."], "structure": {"cell": {"a": 3.147, "b": 3.757, "c": 7.758}, "sites": [["Al", "1a", 0, 0, 0], ["Cr", "1d", 0.5, 0.5, 0.2139], ["O", "1b", 0, 0.5, 0.0485], ["O", "1c", 0.5, 0, 0.1502], ["Cl", "1b", 0, 0.5, 0.433], ["Cl", "1c", 0.5, 0, 0.7836]], "relaxed_in": "r²SCAN+U+rVV10 (U = 1 eV on Cr)", "starting_structure": "a calculated one from the Open Quantum Materials Database"}, "values": {"band_gap_eV": 3.96, "gap_type": "direct", "least_direct_gap_eV": 3.96, "sizes_of_the_largest_moments_within_atomic_spheres_μB": {"Cr": 2.44}}, "ground_state": {"method": "r²SCAN+U+rVV10", "program": "dft", "energy_above_hull_meV_per_atom": 90, "band_gap_eV": 2.55, "magnetic_order": "antiferromagnetic"}, "run_times": {"this_property": ["HSE06 single point with band energies (24 atoms, 30 k-points, bands at 8 k-points, spin-polarised): 1.7 min on 16 vCPUs (Intel Xeon)."]}}